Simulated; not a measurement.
{"formula": "SnIrS3", "space_group": "P2_1/m", "property": "Bader charges", "method": {"name": "r²SCAN+rVV10, with Bader's analysis of the density", "program": "our DFT code", "known_error": "In our tests on over 100 crystals, our DFT code's and VASP's mean charges of an element differed by 0.01 e in the median, and by about 0.3 e at most, in perchlorates, where our DFT code's match a calculation with all the electrons."}, "notes": ["Sites are numbered by element in the order of the structure's list, and are given only where an element's atoms differ by 0.05 e or more.", "A Bader charge is not an oxidation state: in a salt it's usually smaller, and in an alloy it also counts how the atoms share the space.", "Our own script averages the atoms' charges, and gives any maximum of the density on a bond between two like atoms of a non-metal or metalloid to those atoms.", "Electrons between the atoms, as in an electride, count as an atom's unless the density has a maximum there.", "The values leave out spin–orbit coupling."], "structure": {"cell": {"a": 6.396, "b": 3.649, "c": 8.635, "beta": 91.84}, "sites": [["Sn", "2e", 0.0813, 0.25, 0.2036], ["Ir", "2e", 0.4193, 0.25, 0.8257], ["S", "2e", 0.1149, 0.25, 0.6598], ["S", "2e", 0.4474, 0.25, 0.3202], ["S", "2e", 0.6986, 0.25, 0.0176]], "relaxed_in": "r²SCAN+rVV10", "starting_structure": "a calculated one from the Alexandria database"}, "values": {"mean_charges_e": {"Sn": 1.24, "Ir": 0.58, "S": -0.61}, "charges_of_unlike_sites_e": {"S1": -0.7, "S2": -0.52, "S3": -0.59}, "mean_basin_volumes_Å3": {"Sn": 18.6, "Ir": 15.8, "S": 22.1}}, "ground_state": {"method": "r²SCAN+rVV10", "program": "our DFT code", "energy_above_hull_meV_per_atom": 120, "magnetic_order": "none"}, "run_times": {"this_property": ["Our DFT code, r²SCAN+rVV10 single point with Bader charges (10 atoms, 432 k-points): 15 s on 16 vCPUs (AMD EPYC)."]}}